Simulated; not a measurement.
{"fragment": "SiHCH3", "formula": "SiCH4", "face": "HfSi(210)", "about": "Part of a network of reactions for the thermal atomic layer deposition of HfSi on itself. The slab was cut from the crystal at rev-vdW-DF2's lattice (a = 6.878, b = 3.778, c = 5.234 Å), and is 6.0 Å thick, with its lowest 42% of atoms held and Si outermost. In rev-vdW-DF2 it had the lowest surface energy of 39 endings of 9 low-index faces that aren't polar, each in its smallest cell, at chemical potentials midway between those of the film's equilibria with its two neighbouring solids. In rev-vdW-DF2's tests of this slab with Cl, CO and an adatom, a finer k-mesh than the energies' moved an energy of adsorption by up to 0.004 eV (0.2%), a wider cell (where the site was the same) by 0.009 eV (0.5%), and more held layers by 0.07 eV (4.1%), where the percentages are of those energies' mean size.", "method": "Plane-wave PAW DFT. rev-vdW-DF2 made the structures and vibrations, from starts that learned potentials proposed, and r²SCAN+rVV10, optB88-vdW and RPBE are single points on those structures. optB88-vdW is close kin to rev-vdW-DF2, so their agreement shows little, and RPBE has no dispersion, so it binds large fragments too weakly. A star marks what is adsorbed. Each fragment is alone in its cell on a clean face, where a film that grows is crowded and rough. Energies are electronic, with no zero-point energy unless they say so. The slab is Hf24Si24, with its lowest 20 atoms held, in a cell of 1.07 nm² by 22.5 Å, with a dipole correction. Its k-mesh is 2×2 shifted for structures and 3×3 for energies, which are extrapolated from a Gaussian smearing of 0.2 eV. Each energy had a search for lower electronic states. rev-vdW-DF2's also tested for a magnet, and the other methods have spin only where it found one. Free molecules and solids were relaxed in rev-vdW-DF2 too, in cells and meshes of their own, and each method has one cutoff for them and the slab. Atoms count as bonded within 1.22 times the sum of their covalent radii plus 0.1 Å, and hollows of different stacking aren't told apart. Wavenumbers are with the slab held still, so by the reduced mass the stretch of a bond to one of its atoms is too low, by up to about half where that atom is much the lighter.", "search": "The learned potential PET-MAD relaxed 40 starts, which were made by docking it at random sites. It then tried 16 changes to the lowest. Another learned potential relaxed 96 more starts. DFT relaxed 5 of the proposed structures.", "known_errors": ["Against 9 binding energies of H, O and small molecules on Ru, Rh and Ir, derived from measurements, the mean absolute error was 0.33 eV (29% of the mean size) in rev-vdW-DF2, 0.49 (43%) in r²SCAN+rVV10, 0.33 (29%) in optB88-vdW and 0.29 (25%) in RPBE. In rev-vdW-DF2, all of them were too strong. RPBE's error is mostly that of NH₃ and two alkanes, which it binds too weakly or not at all. In rev-vdW-DF2, 7 differences between them of over 0.2 eV (0.61 on average) were 25% off, and 100% had the right sign. So rev-vdW-DF2 missed our pass mark (0.2 eV and 25%, with differences under 50% off and 85% right in sign). Trends between faces are barely tested. No measured case had a halogen, a precursor or a large ligand, or was on Mo or a compound.", "A random 75 early fragments were searched again, about three times as hard and from another seed. In rev-vdW-DF2 that found a state over 0.1 eV lower (3% of a mean formation energy) in 6 of them, by at most 0.8 eV. The larger ones among them had had about 50 to 65 starts on PET-MAD, where later ones have 112."], "formation_energy_eV": {"reaction": "CH4(g) + SiH4(g) → SiHCH3* + 2 H2(g)", "rev-vdW-DF2": -0.54, "r²SCAN+rVV10": -0.5, "optB88-vdW": -0.46, "RPBE": 0.08, "range": "0.62 eV, 157% of their mean size (0.08 eV without RPBE)", "signs": "differ, but only by RPBE's"}, "in_rev-vdW-DF2": {"bonded": "Si to 2 Hf and 1 Si; H to 1 Hf", "bonds_to_the_slab_Å": {"Si5–Si(s)": [2.42], "Si5–Hf(s)": [2.65, 2.83], "H6–Hf(s)": [2.07]}, "own_bonds_Å": {"C1–H2": 1.1, "C1–H3": 1.1, "C1–H4": 1.1, "C1–Si5": 1.89, "Si5–H6": 1.61}, "bader_charge_e": -0.36, "bader_charges_e": {"C1": -0.69, "H2": 0.02, "H3": 0.03, "H4": 0.02, "Si5": 0.93, "H6": -0.67}, "work_function_eV": {"clean": 4.4, "with_it": 4.13}, "d_band_centre_of_the_bonded_atoms_when_clean_eV": 1.42, "largest_move_of_a_slab_atom_Å": 0.19, "wavenumbers_cm-1": "79 97 140 178 201 254 558 675 742 748 1204 1219 1398 1402 1531 2944 3020 3034", "poses_and_their_eV_above_it_on_the_structures_mesh": [["Si to 2 Hf and 1 Si; H to 1 Hf", 0.0], ["Si to 2 Hf and 1 Si; H to 1 Hf", 0.12], ["Si to 2 Hf and 1 Si; H to 1 Hf", 0.29], ["C to 1 Hf; H to 1 Hf; Si to 2 Hf and 1 Si", 0.34]], "structure_Å": "C1 0.00 0.00 3.23; H2 -0.80 0.37 3.89; H3 0.35 -0.97 3.62; H4 0.83 0.72 3.25; Si5 -0.65 -0.14 1.46; H6 -1.54 -1.48 1.62; Hf(s) -0.93 1.12 -0.85; Hf(s) -1.54 -2.12 -0.34; Si(s) 0.99 -1.14 0.00"}, "run_times": ["a search for a fragment's poses with the learned potential PET-MAD (54 atoms): 180 s on 16 vCPUs (Intel Xeon).", "relaxations with a learned potential, and not DFT (54 atoms): 19 s on one shared H100.", "rev-vdW-DF2 relaxation of a slab, 6 runs (48 to 54 atoms): 69 to 246 s each on 16 vCPUs (AMD EPYC, Intel Xeon).", "rev-vdW-DF2 single point on a slab, with a search for lower electronic states, 3 runs (48 to 54 atoms): 25 to 248 s each on 16 vCPUs (AMD EPYC, Intel Xeon).", "r²SCAN+rVV10 single point on a slab, with a search for lower electronic states, 2 runs (48 to 54 atoms): 90 to 161 s each on 16 vCPUs (AMD EPYC, Intel Xeon).", "optB88-vdW single point on a slab, with a search for lower electronic states, 2 runs (48 to 54 atoms): 50 to 70 s each on 16 vCPUs (AMD EPYC, Intel Xeon).", "RPBE single point on a slab, with a search for lower electronic states, 2 runs (48 to 54 atoms): 24 to 36 s each on 16 vCPUs (AMD EPYC).", "rev-vdW-DF2 force constants of an adsorbate by finite differences in the DFT code (54 atoms): 429 s on 16 vCPUs (AMD EPYC)."]}